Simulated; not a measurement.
{"formula": "Ca2Si", "space_group": "Pnma", "property": "point defect", "of": {"defect": "Ni on Ca's site", "site": ["Ca", "4c", 0.1537, 0.25, 0.5751]}, "method": {"name": "r²SCAN supercell at one k-point, searched from several starting structures in PBEsol, corrected for its size, and set against HSE06's band edges", "program": "VASP 6.6.1, with our DFT code for the band edges and the permittivity, and pydefect 0.10.1 for the correction", "known_error": "Twenty-nine levels of Ti to Cu, nearly all in tetrahedral semiconductors, were 0.2 eV from measured ones on average, but both in gaps of over 3.5 eV were 0.8 too high; formation energies were 0.5 eV off for Schottky and Frenkel pairs, nearly all in halides, and a like calculation of neutral oxygen vacancies was 0.8 eV off."}, "notes": ["Where Ni has a partly filled d or f shell, its levels are less sure, since r²SCAN misplaces such a shell."], "caution": "Some of these results are doubtful; see the notes after them.", "structure": {"cell": {"a": 7.619, "b": 4.815, "c": 9.007}, "sites": [["Ca", "4c", 0.0194, 0.25, 0.1776], ["Ca", "4c", 0.1537, 0.25, 0.5751], ["Si", "4c", 0.2534, 0.25, 0.8958]], "relaxed_in": "r²SCAN", "starting_structure": "a calculated one from the Materials Project"}, "values": {"host_band_gap_eV": 0.71, "stable_charges": [0, -1], "transition_levels": [{"charges": "0/-1", "above_valence_band_eV": 0.33, "below_conduction_band_eV": 0.38}], "formation_energy_with_fermi_level_at_valence_band_top_eV": {"+3": 2.81, "+2": 2.3, "+1": 2.04, "0": 2.03, "-1": 2.35, "-2": 3.1}, "formation_energy_with_fermi_level_in_mid_gap_eV": 2.0, "growth_for_these_energies": {"favours_the_defect": "most", "chemical_potentials_from_elements_at_0_K_eV": {"Ni": -0.54, "Ca": -0.39}, "in_equilibrium_with": ["solid CaNiSi (structure by analogy)"]}, "unpaired_electrons": {"0": 2, "-1": 1}, "capture_of_a_carrier": {"charge_before": 0, "captures": "electron", "zero_phonon_line_eV": 0.38, "relaxation_energy_eV": 0.16, "mean_phonon_energy_meV": 23, "huang_rhys_factor": 6.7, "classical_barrier_to_nonradiative_capture_eV": 0.08, "emission_peak_if_radiative_eV": 0.23, "emission_width_at_300_K_eV": 0.22}}, "ground_state": {"method": "r²SCAN", "program": "our DFT code", "energy_above_hull_meV_per_atom": 0, "magnetic_order": "none"}, "notes_on_the_results": {"notes": ["Charges from +4 to −2 were calculated, in a supercell of 48 atoms whose images lie 11.8 Å apart. There, at one mean-value k-point, away from Γ, VASP relaxed 35 defect structures with PBEsol, and then, with r²SCAN, the best at each charge that the defect held. A relaxation stops, often at its first step in the second functional, once it is predicted to gain under 4 meV more in the first or 8 meV in the second, and that gain is counted. One that runs out of steps may have up to 50 meV left. The size correction (after Kumagai and Oba) uses a static permittivity of 23 to 27 by axis, from our DFT code's perturbation theory with r²SCAN. That functional gives this crystal a direct gap of only 0.54 eV, so the permittivity is a rough one, from a coarse k-mesh that avoids the points of high symmetry. Of two sites it is on the one that is lowest at a charge of 0, by 0.57 eV in PBEsol. Its other charges were started only there, and on another site its levels may differ.", "Aligned by the mean electrostatic potential, HSE06's valence-band top lies 0.10 eV below r²SCAN's, and its conduction-band bottom 0.07 eV above r²SCAN's, whose gap is 0.54 eV with the supercell's settings. Unless it is said below, a deep level stays put while those edges move, so its depth changes by that edge's shift.", "No positive state was found to be stable in the gap (though the crossing (+1/0) lies only 0.01 eV inside the valence band).", "At a charge of 0, with two unpaired electrons and 68% of the atoms' spin on one Ni, it has 3 Si at 2.41 to 2.54 Å and 6 Ca at 2.89 to 3.55 Å, where Ca had 4 Si at 2.98 to 3.06 Å and 7 Ca at 3.54 to 3.62 Å (of which 2 Ca are now 3.89 Å away and 1 Si is now 3.90 Å away), and lies 0.8 Å off the site. At a charge of −1, with one unpaired electron and 80% of the atoms' spin on one Ni, it has 3 Si at 2.48 to 2.57 Å and 6 Ca at 2.82 to 3.51 Å, where Ca had 4 Si at 2.98 to 3.06 Å and 7 Ca at 3.54 to 3.62 Å (of which 2 Ca are now 3.88 to 3.93 Å away and 1 Si is now 3.93 Å away), and lies 0.8 Å off the site.", "At a charge of 0 the defect can capture an electron from the conduction-band bottom, which frees 0.38 eV. The atoms then move, by 1.3 amu^½ Å in mass-weighted distance, and give 0.16 eV to phonons, so the emission peaks at 0.23 eV. Of that relaxation, 0.06 eV is the correction for the cell's size, mostly for the ions' polarisation beyond it. The motion and its forces are only those within the cell. By the forces that set off that motion, the phonons' mean energy is 23 meV, and so the Huang–Rhys factor is 6.7. That makes the band 0.14 eV wide at half its height in the cold, and 0.22 eV at 300 K. The two states' parabolas cross 0.08 eV up, which is the classical barrier to capture without light. Any error in HSE06's gap passes into these energies. Stiff modes rule the phonons' mean energy, so the Huang–Rhys factor is a lower bound. This isn't the light of a transition within Ni's own d or f shells, which wasn't calculated. In our tests in GaN, this method's emission peaks were 0.15 to 0.9 eV too low.", "With the Fermi level at the valence-band top, the formation energy is 3.19 eV at a charge of +4. By these runs that charge is never stable, and in a larger cell the defect may not keep it.", "At a charge of +3, +2 and +1, where it isn't stable, the last carriers may be the band's own, which only so small a cell holds near the defect. An electron that might trap itself beside it wasn't sought. Places off the site weren't searched at a charge of 0, and so small an ion may lie lower at one. Only the nearest neighbours are listed, so longer bonds may be left out.", "The remaining notes are on the crystal's structure and ground state.", "At its size, the gap in r²SCAN is typically 20 to 40% too narrow, by our tests, and can be under half the real one."]}, "run_times": {"this_property": ["Our DFT code, r²SCAN single point (12 atoms, 45 k-points): 7 s on 4 vCPUs (AMD EPYC).", "Our DFT code, HSE06 single point with band energies (12 atoms, 54 k-points, bands at 2 k-points): 88 s on 16 vCPUs (AMD EPYC).", "Our DFT code, r²SCAN single point with band energies (12 atoms, 72 k-points, bands at 4 k-points): 14 s on 4 vCPUs (AMD EPYC).", "Our DFT code, r²SCAN DFPT permittivity and Born charges with their ground state (12 atoms, 45 k-points): 2.3 min on 16 vCPUs (AMD EPYC).", "Our DFT code, r²SCAN DFPT Γ-point phonons with their ground state (12 atoms, 45 k-points): 6.8 min on 16 vCPUs (AMD EPYC).", "pydefect, finite-size charge corrections, 43 runs: 2 to 3 s each on 4 vCPUs, summing to 1.7 min.", "Its runs, timed or not, include those on the perfect crystal, and any on an element, but not those behind its hull of competing phases."]}}